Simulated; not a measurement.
{"formula": "SrPt2ZnGa2", "space_group": "P-3m1", "property": "orbital make-up of the electronic states", "method": {"name": "r²SCAN, with Löwdin's projections of the states", "program": "our DFT code", "known_error": "In our tests on 61 crystals, our DFT code and VASP agreed within 0.05 eV on a centre and 1 point on a share nine times in ten, but another choice of orbitals often changes a share by 10 to 60% of itself, and typically moves a centre by 0.1 eV, or by 0.3 for an early metal's d and 0.7 for a metal's p."}, "notes": ["Our DFT code projects the states on free atoms' orbitals, made orthogonal by Löwdin's method, and our own script averages over energy, so counts and shares are approximate.", "A shell's centre is the mean energy of the middle 80% of its filled states, over all its element's atoms, and its marks are the means around their 10% and 90% points. Its count includes its share of the bonds, so a formally empty shell has one too.", "In our tests against measurement (in arXiv:1505.05245 and arXiv:2007.11150), r²SCAN put the d states of Zn and Cd 1.6 to 3.2 eV too high.", "Energies are from the Fermi level, and states are counted down to −12 eV, or −17 for Zn 3d, Ga 4s and Ga 4p. A shell may have gaps between its marks, so its centre is a mean and needn't be a level. Weight in a distant band can pull a mark far out, and the centre too.", "Densities of states are of both spins, and are converged to about 5%, except beside narrow peaks and in dips. Those at the Fermi level are averaged over about 0.1 eV, so beside a steep edge they take in its tail.", "The rest of the states lies in shells that aren't named, such as most elements' outer s, or in no orbital, as between the atoms. Most metals' empty p shells aren't projected on, so their neighbours' counts and shares take in part of that weight.", "The empty d shell of Sr is projected on for the shares, and not for the counts.", "The d shell of Sr is wide enough to take in part of the neighbours' states, so its weight at the Fermi level can be too high.", "These states are calculated without spin–orbit coupling, which would split Pt 5d."], "structure": {"cell": {"a": 4.319, "c": 7.23}, "sites": [["Sr", "1a", 0, 0, 0], ["Pt", "2d", "1/3", "2/3", 0.323], ["Zn", "1b", 0, 0, 0.5], ["Ga", "2d", "1/3", "2/3", 0.6906]], "relaxed_in": "r²SCAN", "starting_structure": "a calculated one from the Alexandria database"}, "values": {"filled_shells": {"Pt 5d": {"electrons_per_atom": 9.1, "centre_eV": -3.52, "lower_mark_eV": -5.4, "upper_mark_eV": -2.2}, "Zn 3d": {"electrons_per_atom": 10.0, "centre_eV": -7.67, "lower_mark_eV": -8.1, "upper_mark_eV": -7.0}, "Ga 4s": {"electrons_per_atom": 1.4, "centre_eV": -6.74, "lower_mark_eV": -9.3, "upper_mark_eV": -1.5}, "Ga 4p": {"electrons_per_atom": 2.5, "centre_eV": -3.36, "lower_mark_eV": -7.1, "upper_mark_eV": -0.5}}, "states_at_the_fermi_level_per_eV_per_atom": 0.39, "mean_states_per_eV_per_atom_in_ranges_from_the_fermi_level": {"−1.5 to 0 eV": 0.34, "−0.3 to 0 eV": 0.4, "0 to 0.3 eV": 0.39, "0 to 1.5 eV": 0.35}, "shares_at_the_fermi_level_percent": {"Ga 4p": 44, "Pt 5d": 23, "Sr 4d": 14, "Ga 4s": 6, "the rest": 13}, "states_at_the_fermi_level_per_eV_per_atom_of_its_element": {"Sr 4d": 0.31, "Pt 5d": 0.26, "Zn 3d": 0.011, "Ga 4s": 0.067, "Ga 4p": 0.51}}, "ground_state": {"method": "r²SCAN", "program": "our DFT code", "energy_above_hull_meV_per_atom": 27, "magnetic_order": "none"}, "notes_on_the_results": {"notes": ["Within 1.5 eV of the Fermi level the density of states, per eV and atom and averaged over about 0.1 eV, is highest (0.41) at −0.15 eV. Within 1.5 eV of the Fermi level it is lowest (0.27) at −0.45 eV."]}, "run_times": {"this_property": ["Our DFT code, r²SCAN single point with density of states, 2 runs (6 atoms, 500 k-points, 2,916-point k-mesh for the density of states): 14 s each on 16 vCPUs (AMD EPYC).", "Of these, the runs added for the analysis of the shells (methods run: r²SCAN) used 3.7 vCPU-minutes.", "Of these, the runs added for the analysis of the Fermi level (methods run: r²SCAN) used 3.7 vCPU-minutes.", "A calculation may also rest on runs that weren't added for it."]}}